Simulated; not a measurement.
{"formula": "Cs3Sb2Cl9", "space_group": "P-3m1", "property": "large polarons", "method": {"name": "r²SCAN+rVV10, by Fröhlich's model and Feynman's solution of it, from the band masses, the Born charges and the vibrations at Γ, with the response to a field in r²SCAN", "program": "dft", "known_error": "In our tests on six simple semiconductors and halides, the electrons' coupling lay within 20% of the value that follows from measurements in five (listed by Devreese, arXiv:cond-mat/0004497) and was half of it in CuCl (whose measured phonon we took from memory), and holes, edges of d or f bands and compounds of Pb, Bi or Po weren't tested."}, "notes": ["Spin–orbit coupling is left out. Where an edge is made of the levels of Sb, other than s levels, it can change that carrier's mass severalfold, and the other values change with the mass.", "Masses are in electron masses, at the polar phonons' energy from each band edge, and α is the Fröhlich coupling. The model leaves out short-range forces, which can trap a carrier whatever its α.", "Here k is in the reciprocal vectors of the cell that is given.", "The remaining notes are on the crystal's structure and ground state.", "The gap of a halide in r²SCAN+rVV10 is typically 25 to 35% too narrow, by our tests.", "With spin–orbit coupling a gap in r²SCAN+rVV10 is usually too narrow, so it needn't be nearer the real one than the gap without."], "values": {"electron_frohlich_coupling": 3.99, "electron_polaron_binding_meV": 100, "electron_polaron_mass_m_e": 2.2, "hole_frohlich_coupling": 4.71, "hole_polaron_binding_meV": 119, "hole_polaron_mass_m_e": 3.5, "mean_longitudinal_polar_phonon_meV": 24}, "structure": {"cell": {"a": 7.497, "c": 9.232}, "sites": [["Cs", "1a", 0, 0, 0], ["Cs", "2d", "1/3", "2/3", 0.3311], ["Sb", "2d", "1/3", "2/3", 0.8094], ["Cl", "3e", 0.5, 0, 0], ["Cl", "6i", 0.1714, 0.8286, 0.6611]], "relaxed_in": "r²SCAN+rVV10", "starting_structure": "a measured one from the Crystallography Open Database"}, "ground_state": {"method": "r²SCAN+rVV10", "program": "dft", "energy_above_hull_meV_per_atom": 0, "magnetic_order": "none"}, "notes_on_the_results": {"notes": ["ε∞ is 3.58 and ε₀ is 10.7, and 1/ε∞ − 1/ε₀, as a mean over directions, is 0.186. The longitudinal polar modes that screen most lie between 8 and 36 meV. One mean stands for them only roughly.", "Electrons, at a point near k = (0, 0.17, 0.42): the conductivity mass is 0.77, and α uses ⟨√m⟩² = 0.73. Summed over the polar modes, α is 3.99, and with a mean phonon of 24 meV the length √(ħ/2mω) is 14.9 Å. The polaron is bound by 99.6 meV, and its mass is 2.2. With the band's anisotropy, the coupling adds to the polaron's mass, to first order, as α = 4.42 would in a round band. By direction and band, the masses run from about 0.43 to 1.7 or more, so one mass stands for them only roughly. Another valley at Γ, 0.09 eV further from the gap, is left out.", "Holes, at Γ: the conductivity mass is 0.88, and α uses ⟨√m⟩² = 1.0. Summed over the polar modes, α is 4.71, and with a mean phonon of 24 meV the length √(ħ/2mω) is 12.7 Å. The polaron is bound by 119 meV, and its mass is 3.5. With the band's anisotropy, the coupling adds to the polaron's mass, to first order, as α = 5.41 would in a round band. By direction and band, the masses run from about 0.45 to 1.6 or more, so one mass stands for them only roughly.", "Each band within 0.12 eV of an edge is calculated out to 0.4 Å⁻¹ from it, and interpolated smoothly between the calculated directions. The conductivity mass is from the carriers' mean squared speed in those bands, by Boltzmann's weights. Their kT is set to two fifths of the phonons' energy, so that a parabolic band's current would be carried at that energy.", "For the coupling and the range of masses, a band is taken as a parabola in each direction, which understates α and the polaron's mass where it flattens further out. Where it doesn't reach the phonons' energy, the parabola is fitted where it comes nearest to that, and is rough. In the coupling, a split-off band counts by its Boltzmann factor at 300 K, or is left out if it's over 0.04 eV away and flat in some direction. A polaron's mass is the conductivity mass times the factor that Feynman's whole solution gives for the ellipsoid that best fits its band.", "The remaining notes are on the crystal's structure and ground state.", "The crystal's relaxation began in space group P321 with 14 atoms in the primitive cell, and ended within 0.03 Å of the higher symmetry of space group P-3m1."]}, "run_times": {"this_property": ["r²SCAN+rVV10 finite-difference Γ-point phonons with their ground state (14 atoms, 36 k-points): 2.0 min on 16 vCPUs (Intel Xeon).", "r²SCAN DFPT permittivity and Born charges with their ground state (14 atoms, 36 k-points, further k-points of its own for the field's response): 32 s on 16 vCPUs (AMD EPYC).", "r²SCAN+rVV10 single point with band energies, 2 runs (14 atoms, 18 k-points): 15 s (bands at 56 k-points) and 20 s (bands at 197 k-points) on 16 vCPUs.", "r²SCAN+rVV10 single point with band energies, 4 runs (14 atoms, 18 k-points): from 6 s (bands at 1 k-point) to 7 s (bands at 3 k-points) on 4 vCPUs (AMD EPYC), summing to 27 s.", "Together these used 51 vCPU-minutes."]}}